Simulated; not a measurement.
{"formula": "Bi2Sn2O7", "space_group": "Cc", "property": "orbital make-up of the electronic states", "method": {"name": "r²SCAN, with Löwdin's projections of the states", "program": "our DFT code", "known_error": "In our tests on 61 crystals, our DFT code and VASP agreed within 0.05 eV on a centre and 1 point on a share nine times in ten, but another choice of orbitals often changes a share by 10 to 60% of itself, and typically moves a centre by 0.1 eV, or by 0.3 for an early metal's d and 0.7 for a metal's p."}, "notes": ["Our DFT code projects the states on free atoms' orbitals, made orthogonal by Löwdin's method, and our own script averages over energy, so counts and shares are approximate.", "A shell's centre is the mean energy of the middle 80% of its filled states, over all its element's atoms, and its marks are the means around their 10% and 90% points. Its count includes its share of the bonds, so a formally empty shell has one too.", "What a shell has below the lowest energy that is counted, as in the 2s bands of N, O and F, is left out, so its count can be short.", "Energies are from the valence-band top, and states are counted down to −12 eV, or −17 for Bi 6s and Sn 5s. A shell may have gaps between its marks, so its centre is a mean and needn't be a level. Weight in a distant band can pull a mark far out, and the centre too.", "The shares of the highest filled and the lowest empty state are means over any states that are degenerate with them. Those within 0.3 eV can differ, since a flatter band nearby can outweigh that state.", "The rest of the states lies in shells that aren't named, such as most elements' outer s, or in no orbital, as between the atoms.", "These states are calculated without spin–orbit coupling, which would split Bi 6p and Sn 5p.", "The remaining notes are on the crystal's structure and ground state.", "With spin–orbit coupling a gap in r²SCAN is usually too narrow, so it needn't be nearer the real one than the gap without."], "caution": "The crystal's structure or ground state is in some doubt; see the notes after the results.", "values": {"filled_shells": {"Bi 6s": {"electrons_per_atom": 1.8, "centre_eV": -8.08, "lower_mark_eV": -9.7, "upper_mark_eV": -0.4}, "Bi 6p": {"electrons_per_atom": 1.3, "centre_eV": -3.54, "lower_mark_eV": -4.7, "upper_mark_eV": -1.7}, "Sn 5s": {"electrons_per_atom": 0.6, "centre_eV": -6.6, "lower_mark_eV": -8.0, "upper_mark_eV": -4.2}, "Sn 5p": {"electrons_per_atom": 0.9, "centre_eV": -4.07, "lower_mark_eV": -5.7, "upper_mark_eV": -2.2}, "O 2p": {"electrons_per_atom": 5.0, "centre_eV": -2.54, "lower_mark_eV": -5.6, "upper_mark_eV": -0.8}}, "shares_within_0.3_eV_of_the_valence_band_top_percent": {"O 2p": 76, "Bi 6s": 18, "Bi 6p": 4, "the rest": 2}, "shares_within_0.3_eV_of_the_conduction_band_bottom_percent": {"Bi 6p": 69, "O 2p": 7, "Sn 5p": 3, "Bi 6s": 1, "the rest": 20}, "shares_of_the_highest_filled_state_percent": {"O 2p": 76, "Bi 6s": 19, "Bi 6p": 2, "the rest": 2}, "shares_of_the_lowest_empty_state_percent": {"Bi 6p": 71, "O 2p": 5, "Sn 5p": 3, "the rest": 21}}, "structure": {"cell": {"a": 13.201, "b": 7.563, "c": 13.179, "beta": 110.02}, "sites": [["Bi", "4a", 0, 0.0159, 0], ["Bi", "4a", 0.0426, 0.4739, 0.5024], ["Bi", "4a", 0.0578, 0.2458, 0.7663], ["Bi", "4a", 0.2814, 0.2075, 0.0367], ["Sn", "4a", 0.0277, 0.2474, 0.2673], ["Sn", "4a", 0.2762, 0.4955, 0.264], ["Sn", "4a", 0.2803, 0.251, 0.5205], ["Sn", "4a", 0.2811, -0.0007, 0.774], ["O", "4a", 0.1068, 0.2453, 0.9463], ["O", "4a", 0.1136, 0.4563, 0.2354], ["O", "4a", 0.1172, 0.2617, 0.432], ["O", "4a", 0.1174, 0.0389, 0.2416], ["O", "4a", 0.234, 0.2527, 0.7969], ["O", "4a", 0.2337, 0.4495, 0.6019], ["O", "4a", 0.2518, 0.045, 0.61], ["O", "4a", 0.3063, 0.2464, 0.223], ["O", "4a", 0.313, 0.0405, 0.4368], ["O", "4a", 0.323, 0.4377, 0.4277], ["O", "4a", 0.4397, 0.4476, 0.8131], ["O", "4a", 0.4408, 0.2738, 0.6073], ["O", "4a", 0.4425, 0.0571, 0.8162], ["O", "4a", 0.4777, 0.2552, 0.0673]], "relaxed_in": "r²SCAN", "starting_structure": "a calculated one from the Open Quantum Materials Database"}, "ground_state": {"method": "r²SCAN", "program": "our DFT code", "energy_above_hull_meV_per_atom": 0, "magnetic_order": "none"}, "notes_on_the_results": {"notes": ["The remaining notes are on the crystal's structure and ground state.", "Learned potentials relaxed some other structures of this formula and put them higher, and DFT didn't calculate them, so one may still be lower.", "The ground state's band edges weren't searched for again with spin–orbit coupling, so its gap with that may be too wide.", "Without spin–orbit coupling, a wide gap in r²SCAN of an oxide of Bi is typically within about 10% of the measured edge of absorption."]}, "run_times": {"this_property": ["Our DFT code, r²SCAN single point with density of states (44 atoms, 4×4×4 k-mesh, 9×9×9 k-mesh for the density of states): 14 min on 16 vCPUs (AMD EPYC)."]}}